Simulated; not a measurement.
{"formula": "TiMn2", "space_group": "P6_3/mmc", "property": "surface energy and work function", "of": {"face": "(0 0 0 1)", "terminations": ["Mn, with Ti at 0.55 Å beneath it as cut", "Ti, with 3 Mn at 1.43 Å beneath it as cut"]}, "method": {"name": "r²SCAN on a slab", "program": "dft", "known_error": "In our r²SCAN tests on four faces of Fe and Ni, work functions were 0.25 to 1.0 eV too low, and Fe's mean surface energy matched measurement; other magnets' are untested."}, "notes": ["The slab was started in the crystal's magnetic order, and no other was tried at the face.", "The surface stress is rough: in our test on one face of a metal, it went from 0.8 to 1.9 N/m with the mesh and the thickness.", "The moments are sizes, for each element's outermost atoms, however deep those lie. Each is within a sphere whose radius is about 0.4 of its atom's shortest bond, so a change in that bond at the face changes the value by that alone.", "The slab's two sides differ, so its energy and stress are their means, and any pair of numbers is in the order of the terminations.", "The slab is bare and stoichiometric. A learned potential (PET-OMat) chose its cut and starting positions, from which r²SCAN relaxed it, with its middle held. A reconstruction may have been missed, and no other thickness was tried.", "The remaining notes are on the crystal's structure and ground state.", "r²SCAN can give a metal moments that are too large, or that the real one lacks, and can choose the wrong order."], "caution": "The crystal's structure or ground state is in some doubt; see the notes after the results.", "values": {"mean_surface_energy_J_per_m2": 2.58, "work_function_eV": [3.5, 3.27], "mean_tensile_surface_stress_averaged_over_directions_N_per_m": -1.0, "outer_atoms_move_out_from_slab_middle_A": [{"Mn": 0.05}, {"Ti": -0.26}], "moment_within_spheres_of_topmost_atoms_μB": [{"Mn": 4.01, "Ti": 1.09}, {"Mn": 3.09, "Ti": 1.2}], "their_moment_within_spheres_in_the_crystal_μB": [{"Mn": 2.81, "Ti": 0.49}, {"Mn": 2.81, "Ti": 0.49}]}, "structure": {"cell": {"a": 4.985, "c": 7.91}, "sites": [["Ti", "4f", "1/3", "2/3", 0.0695], ["Mn", "2a", 0, 0, 0], ["Mn", "6h", 0.8277, 0.6554, 0.25]], "relaxed_in": "r²SCAN", "starting_structure": "a measured one from the Crystallography Open Database", "slab": {"atoms": 48, "thickness_A": 15.8, "surface_cell": {"a": 5.07, "b": 8.49, "gamma": 90.0}}}, "ground_state": {"method": "r²SCAN", "program": "dft", "energy_above_hull_meV_per_atom": 0, "magnetic_order": "antiferromagnetic"}, "notes_on_the_results": {"notes": ["The cut breaks 41.8 Ti–Mn (2.88 to 2.97 Å), 13.9 Mn–Mn (2.47 to 2.48 Å) and 13.9 Ti–Ti (2.88 to 3.18 Å) bonds per nm², for the two new faces together.", "Another cut of this face gives 2.55 J/m².", "The remaining notes are on the crystal's structure and ground state.", "Its volume ends 6% larger than in the measured structure from which it began, which is beyond the usual error.", "In its magnetic order, a distortion strains the crystal by up to 1.7% and shifts atoms by up to 0.09 Å, which is averaged out in the structure that is given."]}, "run_times": {"this_property": ["The learned potential PET-OMat, first guess at the structure, which DFT may not use (24 atoms): 14 s on 4 vCPUs (AMD EPYC).", "The learned potential PET-OMat, screening and relaxations of candidate slabs, 3 runs (at most 96 atoms): from 63 s (1 face) to 3.1 min (7 faces) on 16 vCPUs, summing to 5.6 min.", "r²SCAN relaxation in a fixed cell, 5 runs (spin-polarised, cell with vacuum): from 3.0 min (48 atoms, 40 k-points, 6 steps) to 18 min (72 atoms, 16 k-points, 10 steps) on 16 vCPUs (AMD EPYC), summing to 40 min.", "r²SCAN single point, 8 runs (spin-polarised): from 44 s (24 atoms, 693 k-points) to 13 min (72 atoms, 36 k-points, cell with vacuum) on 16 vCPUs (AMD EPYC), summing to 33 min.", "Together these used 21 vCPU-hours.", "These runs were for 5 cuts of its faces together."]}}